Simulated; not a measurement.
{"formula": "RbBSe3", "space_group": "P2_1/c", "property": "infrared spectrum", "method": {"name": "r²SCAN+rVV10, from the harmonic vibrations at Γ and the Born charges, with the response to a field in r²SCAN", "program": "dft", "known_error": "In our tests of r²SCAN on 200 measured infrared and Raman lines of 41 crystals, half of the frequencies were within 1.6% and nine in ten within 7%, soft ones worst, but no intensity was compared with a measurement."}, "notes": ["By symmetry, the optical modes are 15Ag + 15Bg, seen in Raman spectra alone; and 14Au + 13Bu, seen in infrared spectra alone.", "Only a few kinds of bond are examined in naming a mode's motion, so it may also stretch others.", "The lines are at their harmonic, transverse frequencies. Stability away from Γ wasn't calculated. Intensities are areas, averaged over directions and for a mole of the formula as it's written. A relative one has the largest as 100, and is null where symmetry forbids the line. Brackets give the direction of the field that is absorbed. Only the main shares of the kinetic energy are given.", "The remaining notes are on the crystal's structure and ground state.", "The gap in r²SCAN+rVV10 is typically 20 to 30% too narrow, by our tests."], "values": {"infrared_active_lines": 27, "strongest_line_cm-1": 539, "its_intensity_km_per_mol": 380, "total_intensity_km_per_mol": 685, "highest_polar_longitudinal_frequency_cm-1": 664, "lines": [{"frequency_cm-1": 30, "symmetry": "Ag", "relative_intensity": null, "raman_active": true, "kinetic_energy": "Se 92%"}, {"frequency_cm-1": 35, "symmetry": "Au (∥ b)", "relative_intensity": 0, "raman_active": false, "kinetic_energy": "Se 56%, Rb 44%"}, {"frequency_cm-1": 37, "symmetry": "Ag", "relative_intensity": null, "raman_active": true, "kinetic_energy": "Se 80%, Rb 16%"}, {"frequency_cm-1": 42, "symmetry": "Bg", "relative_intensity": null, "raman_active": true, "kinetic_energy": "Se 80%, Rb 19%"}, {"frequency_cm-1": 46, "symmetry": "Au (∥ b)", "relative_intensity": 0, "raman_active": false, "kinetic_energy": "Rb 85%, Se 15%"}, {"frequency_cm-1": 50, "symmetry": "Ag", "relative_intensity": null, "raman_active": true, "kinetic_energy": "Rb 92%"}, {"frequency_cm-1": 52, "symmetry": "Bu (⊥ b)", "relative_intensity": 6, "raman_active": false, "kinetic_energy": "Rb 70%, Se 28%"}, {"frequency_cm-1": 52, "symmetry": "Bg", "relative_intensity": null, "raman_active": true, "kinetic_energy": "Rb 71%, Se 28%"}, {"frequency_cm-1": 57, "symmetry": "Bg", "relative_intensity": null, "raman_active": true, "kinetic_energy": "Rb 63%, Se 37%"}, {"frequency_cm-1": 60, "symmetry": "Ag", "relative_intensity": null, "raman_active": true, "kinetic_energy": "Rb 83%, Se 17%"}, {"frequency_cm-1": 63, "symmetry": "Bg", "relative_intensity": null, "raman_active": true, "kinetic_energy": "Se 62%, Rb 35%"}, {"frequency_cm-1": 68, "symmetry": "Au (∥ b)", "relative_intensity": 0, "raman_active": false, "kinetic_energy": "Rb 53%, Se 46%"}, {"frequency_cm-1": 70, "symmetry": "Bu (⊥ b)", "relative_intensity": 4, "raman_active": false, "kinetic_energy": "Rb 80%, Se 19%"}, {"frequency_cm-1": 77, "symmetry": "Bg", "relative_intensity": null, "raman_active": true, "kinetic_energy": "Rb 65%, Se 34%"}, {"frequency_cm-1": 79, "symmetry": "Bu (⊥ b)", "relative_intensity": 0, "raman_active": false, "kinetic_energy": "Se 83%, Rb 16%"}, {"frequency_cm-1": 80, "symmetry": "Au (∥ b)", "relative_intensity": 0, "raman_active": false, "kinetic_energy": "Se 79%, Rb 20%"}, {"frequency_cm-1": 82, "symmetry": "Ag", "relative_intensity": null, "raman_active": true, "kinetic_energy": "Se 50%, Rb 50%"}, {"frequency_cm-1": 82, "symmetry": "Au (∥ b)", "relative_intensity": 7, "raman_active": false, "kinetic_energy": "Rb 65%, Se 34%"}, {"frequency_cm-1": 83, "symmetry": "Ag", "relative_intensity": null, "raman_active": true, "kinetic_energy": "Se 59%, Rb 40%"}, {"frequency_cm-1": 88, "symmetry": "Bg", "relative_intensity": null, "raman_active": true, "kinetic_energy": "Se 56%, Rb 43%"}, {"frequency_cm-1": 91, "symmetry": "Bu (⊥ b)", "relative_intensity": 3, "raman_active": false, "kinetic_energy": "Rb 77%, Se 22%"}, {"frequency_cm-1": 109, "symmetry": "Bu (⊥ b)", "relative_intensity": 2, "raman_active": false, "kinetic_energy": "Se 96%"}, {"frequency_cm-1": 112, "symmetry": "Ag", "relative_intensity": null, "raman_active": true, "kinetic_energy": "Se 87%"}, {"frequency_cm-1": 132, "symmetry": "Au (∥ b)", "relative_intensity": 0, "raman_active": false, "kinetic_energy": "Se 94%"}, {"frequency_cm-1": 133, "symmetry": "Bg", "relative_intensity": null, "raman_active": true, "kinetic_energy": "Se 97%"}, {"frequency_cm-1": 140, "symmetry": "Bu (⊥ b)", "relative_intensity": 0, "raman_active": false, "kinetic_energy": "Se 97%"}, {"frequency_cm-1": 141, "symmetry": "Ag", "relative_intensity": null, "raman_active": true, "kinetic_energy": "Se 97%"}, {"frequency_cm-1": 144, "symmetry": "Bu (⊥ b)", "relative_intensity": 0, "raman_active": false, "kinetic_energy": "Se 96%"}, {"frequency_cm-1": 146, "symmetry": "Ag", "relative_intensity": null, "raman_active": true, "kinetic_energy": "Se 95%"}, {"frequency_cm-1": 150, "symmetry": "Au (∥ b)", "relative_intensity": 0, "raman_active": false, "kinetic_energy": "Se 97%"}, {"frequency_cm-1": 151, "symmetry": "Bg", "relative_intensity": null, "raman_active": true, "kinetic_energy": "Se 97%"}, {"frequency_cm-1": 153, "symmetry": "Bg", "relative_intensity": null, "raman_active": true, "kinetic_energy": "Se 95%"}, {"frequency_cm-1": 154, "symmetry": "Au (∥ b)", "relative_intensity": 0, "raman_active": false, "kinetic_energy": "Se 95%"}, {"frequency_cm-1": 186, "symmetry": "Ag", "relative_intensity": null, "raman_active": true, "kinetic_energy": "Se 97%"}, {"frequency_cm-1": 187, "symmetry": "Bu (⊥ b)", "relative_intensity": 0, "raman_active": false, "kinetic_energy": "Se 97%"}, {"frequency_cm-1": 197, "symmetry": "Au (∥ b)", "relative_intensity": 0, "raman_active": false, "kinetic_energy": "Se 98%"}, {"frequency_cm-1": 198, "symmetry": "Bg", "relative_intensity": null, "raman_active": true, "kinetic_energy": "Se 98%"}, {"frequency_cm-1": 224, "symmetry": "Bu (⊥ b)", "relative_intensity": 0, "raman_active": false, "kinetic_energy": "Se 100%"}, {"frequency_cm-1": 226, "symmetry": "Ag", "relative_intensity": null, "raman_active": true, "kinetic_energy": "Se 100%"}, {"frequency_cm-1": 230, "symmetry": "Au (∥ b)", "relative_intensity": 0, "raman_active": false, "kinetic_energy": "Se 100%"}, {"frequency_cm-1": 230, "symmetry": "Bg", "relative_intensity": null, "raman_active": true, "kinetic_energy": "Se 100%"}, {"frequency_cm-1": 265, "symmetry": "Ag", "relative_intensity": null, "raman_active": true, "kinetic_energy": "Se 100%"}, {"frequency_cm-1": 265, "symmetry": "Bu (⊥ b)", "relative_intensity": 0, "raman_active": false, "kinetic_energy": "Se 100%"}, {"frequency_cm-1": 275, "symmetry": "Bg", "relative_intensity": null, "raman_active": true, "kinetic_energy": "Se 100%"}, {"frequency_cm-1": 276, "symmetry": "Au (∥ b)", "relative_intensity": 0, "raman_active": false, "kinetic_energy": "Se 100%"}, {"frequency_cm-1": 537, "symmetry": "Au (∥ b)", "relative_intensity": 0, "raman_active": false, "kinetic_energy": "B 95%", "motion": "stretches B–Se"}, {"frequency_cm-1": 538, "symmetry": "Ag", "relative_intensity": null, "raman_active": true, "kinetic_energy": "B 93%", "motion": "stretches B–Se"}, {"frequency_cm-1": 539, "symmetry": "Bu (⊥ b)", "relative_intensity": 100, "raman_active": false, "kinetic_energy": "B 93%", "motion": "stretches B–Se"}, {"frequency_cm-1": 539, "symmetry": "Bg", "relative_intensity": null, "raman_active": true, "kinetic_energy": "B 94%", "motion": "stretches B–Se"}, {"frequency_cm-1": 572, "symmetry": "Ag", "relative_intensity": null, "raman_active": true, "kinetic_energy": "B 94%", "motion": "stretches B–Se"}, {"frequency_cm-1": 573, "symmetry": "Bu (⊥ b)", "relative_intensity": 22, "raman_active": false, "kinetic_energy": "B 94%", "motion": "stretches B–Se"}, {"frequency_cm-1": 601, "symmetry": "Au (∥ b)", "relative_intensity": 19, "raman_active": false, "kinetic_energy": "B 93%", "motion": "stretches B–Se"}, {"frequency_cm-1": 606, "symmetry": "Bg", "relative_intensity": null, "raman_active": true, "kinetic_energy": "B 93%", "motion": "stretches B–Se"}, {"frequency_cm-1": 645, "symmetry": "Ag", "relative_intensity": null, "raman_active": true, "kinetic_energy": "B 94%", "motion": "stretches B–Se"}, {"frequency_cm-1": 646, "symmetry": "Bu (⊥ b)", "relative_intensity": 14, "raman_active": false, "kinetic_energy": "B 94%", "motion": "stretches B–Se"}, {"frequency_cm-1": 664, "symmetry": "Au (∥ b)", "relative_intensity": 0, "raman_active": false, "kinetic_energy": "B 98%", "motion": "stretches B–Se"}, {"frequency_cm-1": 666, "symmetry": "Bg", "relative_intensity": null, "raman_active": true, "kinetic_energy": "B 98%", "motion": "stretches B–Se"}]}, "structure": {"cell": {"a": 7.211, "b": 12.312, "c": 6.169, "beta": 105.11}, "sites": [["Rb", "4e", 0.2437, 0.0764, 0.2948], ["B", "4e", 0.1982, 0.7294, 0.1789], ["Se", "4e", 0.0353, 0.6921, 0.8633], ["Se", "4e", 0.2969, 0.5872, 0.3384], ["Se", "4e", 0.4427, 0.6805, 0.6767]], "relaxed_in": "r²SCAN+rVV10", "starting_structure": "a measured one from the Crystallography Open Database"}, "ground_state": {"method": "r²SCAN+rVV10", "program": "dft", "energy_above_hull_meV_per_atom": 0, "magnetic_order": "none"}, "notes_on_the_results": {"notes": ["The Born charges, as means over directions and each element's atoms, are 1.34 for Rb, 1.17 for B and −0.84 for Se. A line's dipole needn't follow from the mean Born charges, since their principal values run from 0.61 to 2.10 for B and from −2.07 to −0.08 for Se."]}, "run_times": {"this_property": ["r²SCAN+rVV10 finite-difference Γ-point phonons with their ground state (20 atoms, 40 k-points): 8.1 min on 16 vCPUs (Intel Xeon).", "r²SCAN DFPT permittivity and Born charges with their ground state (20 atoms, 40 k-points, further k-points of its own for the field's response): 66 s on 16 vCPUs (Intel Xeon).", "Together these used 2.4 vCPU-hours."]}}